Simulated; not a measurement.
{"formula": "BaCaLa2Co", "space_group": "P4/mmm", "property": "magnetic moments under pressure", "method": {"name": "r²SCAN, from cells of slightly less and more volume with the shape and atoms relaxed, at 0 K", "program": "dft", "known_error": "In our tests of r²SCAN on three strongly magnetic metals, the net moment's fall with pressure was within 12% of the measured one in two of them, but three times too small in YFe₂, and in 29 crystals whose d ln m/d ln V was 1 or more, another meta-GGA found no magnetic order in half, and typically differed by a factor of two in the rest."}, "caution": "The crystal's structure or ground state is in some doubt; see the notes after the results.", "values": {"log_moment_slope_with_log_volume": 13.0, "hydrostatic_bulk_modulus_GPa": 19.2}, "structure": {"cell": {"a": 5.521, "c": 6.019}, "sites": [["Ba", "1a", 0, 0, 0], ["Ca", "1c", 0.5, 0.5, 0], ["La", "2e", 0, 0.5, 0.5], ["Co", "1d", 0.5, 0.5, 0.5]], "relaxed_in": "r²SCAN", "starting_structure": "a calculated one from the Alexandria database"}, "ground_state": {"method": "r²SCAN", "program": "dft", "energy_above_hull_meV_per_atom": null, "magnetic_order": "antiferromagnetic", "kind_of_order_is_decided_in_this_method": false}, "notes_on_the_results": {"notes": ["With 0.5% less and more volume (steps of 0.005 in ln V), and the shape and atoms relaxed, in the same magnetic order, the pressure changes by +0.094 and −0.098 GPa, which is a bulk modulus of 19.2 GPa. Each 1% of volume changes a by 0.47% and c by 0.07%.", "The integral of the spin density's size, which is 0.36 μB per atom, changes by −6.88% when squeezed and by +6.14% when stretched, so d ln m/d ln V is 13.01.", "The usual steps of 2%, with a looser tolerance on the forces, were set aside, since their pressures changed unevenly. That may be the crystal's own response, in which case these results hold only for small changes of volume, or it may be numerical, as where a run ends in a higher electronic state.", "The three cells that give the values were all relaxed in the DFT code. The run times, inputs and messages also cover those of the larger steps.", "The remaining notes are on the crystal's structure and ground state.", "The magnetic order is undecided, since the lowest states are too close to rank with confidence. Only some starts reach its moments, and DFT often gives such a metal moments that the real one lacks, so this one's may not be real."]}, "run_times": {"this_property": ["r²SCAN relaxation in a fixed cell, 9 runs (10 atoms, 250 k-points, spin-polarised, 1 step): 24 to 49 s each on 16 vCPUs (Intel Xeon), summing to 5.2 min.", "r²SCAN relaxation in a fixed cell, 5 runs (10 atoms, 250 k-points, spin-polarised, 1 step): 58 s to 2.5 min each on 4 vCPUs (Intel Xeon), summing to 8.0 min.", "Together these used 1.9 vCPU-hours."]}}